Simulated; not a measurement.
{"formula": "Ta2Pt3S8", "space_group": "Pbam", "property": "vacancy", "of": {"defect": "Ta vacancy", "charge": 0}, "method": {"name": "r²SCAN supercell, relaxed in a fixed cell", "program": "dft", "known_error": "In 25 pure metals the vacancy's energy was 0.3 eV from the measured one on average and up to 1.1 eV off, and five vacancies other than O's in compounds with a gap were 0.2 to 1.1 eV too low; no alloy or metallic compound was checked, and of magnetic compounds only two oxides, whose O vacancies were 0.3 and 0.9 eV too high."}, "notes": ["It is in a supercell of 78 atoms that repeats every 10.4 Å.", "In the compound the chemical potential of Ta is at most its element's, and wherever it is lower, the vacancy costs less by as much.", "Only the neutral defect was calculated, though in a crystal with a gap a charged one may cost less.", "The values leave out spin–orbit coupling."], "structure": {"cell": {"a": 10.618, "b": 14.634, "c": 3.46}, "sites": [["Pt", "2a", 0, 0, 0], ["Pt", "4g", 0.1416, 0.2751, 0], ["Ta", "4h", 0.199, 0.8761, 0.5], ["S", "4g", 0.0321, 0.8427, 0], ["S", "4g", 0.2204, 0.9982, 0], ["S", "4h", 0.0703, 0.372, 0.5], ["S", "4h", 0.2362, 0.7107, 0.5]], "relaxed_in": "r²SCAN", "starting_structure": "a calculated one from the Materials Project"}, "values": {"formation_energy_with_its_atom_put_in_its_element_eV": 7.52, "the_same_with_no_atom_moved_eV": 8.08, "element_as": "bcc Ta (space group Im-3m)", "change_of_net_moment_muB": 1.0}, "ground_state": {"method": "r²SCAN", "program": "dft", "energy_above_hull_meV_per_atom": 0, "magnetic_order": "none"}, "notes_on_the_results": {"notes": ["Relaxing moves the nearest atoms: 6 S by between 0.45 Å inwards and 0.23 Å outwards; 2 Pt by between 1.01 Å inwards and 0.17 Å outwards. The distances that shorten by 0.4 Å or more, to under 3.6 Å, are 2 S–S from 3.37 to 2.24 Å, 2 Pt–S from 3.59 to 3.18 Å and 2 S–Ta from 4.24 to 3.60 Å.", "The crystal's gap in r²SCAN is 0.89 eV, and the vacancy leaves 1.0 empty states in it, about 0.3 eV above the valence band.", "A learned potential (PET-OMat) gave DFT its first guess, and found no other low minimum by pushing the atoms around this vacancy. Ten further starting structures for DFT had a new bond or two between the vacancy's anions, or one anion moved into the empty site. One of the first kind gave the lowest form. Also relaxed: the same site from a starting structure with an anion in the empty site, 0.20 eV higher (its largest move is S's 2.66 Å and its shortest new contact is S–S at 2.15 Å); the same site from a starting structure with bonded anions, 0.29 eV higher (its largest move is S's 0.23 Å); the same site from its first guess, 0.32 eV higher (its largest move is S's 0.18 Å); the same site from a starting structure with an anion in the empty site, 0.41 eV higher; the same site from a starting structure with bonded anions, 0.43 eV higher; the same site from a starting structure with an anion in the empty site, 0.57 eV higher; the same site from a starting structure with bonded anions, 0.95 eV higher; the same site from a starting structure with bonded anions, 1.19 eV higher.", "The remaining notes are on the crystal's structure and ground state.", "At its size, the gap in r²SCAN is typically 20 to 40% too narrow, by our tests, and can be under half the real one."]}, "run_times": {"this_property": ["The learned potential PET-OMat, relaxations of a supercell with a vacancy (77 atoms, 1 defect position): 60 s on 16 vCPUs (AMD EPYC).", "r²SCAN relaxation in a fixed cell, 23 runs (8 k-points): from 40 s (77 atoms, 6 steps) to 3.4 min (77 atoms, spin-polarised, 8 steps) on 16 vCPUs (AMD EPYC), summing to 43 min.", "r²SCAN single point, 32 runs: from 12 s (26 atoms, 72 k-points) to 2.9 min (77 atoms, 24 k-points, spin-polarised) on 16 vCPUs (AMD EPYC), summing to 38 min.", "Together these used 22 vCPU-hours.", "Its runs, timed or not, include those on the perfect crystal, but not any shared ones behind its element's energy."]}}